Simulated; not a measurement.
{"formula": "BiB2O4F", "space_group": "P3_2", "property": "Pockels effect", "method": {"name": "r²SCAN perturbation theory for χ⁽²⁾, the Raman tensors, the Born charges and the vibrations at Γ, in a clamped cell at 0 K and at low optical frequency", "program": "The DFT code, with our own scripts for combining those by Veithen, Gonze and Ghosez's formula", "known_error": "In our tests on ten bulk crystals with gaps over 1.5 eV in r²SCAN, a main entry was typically 16% from the measured one and 0.6 to 1.3 times it, but three or four times off against films of AlN and GaN, and other entries were rougher."}, "notes": ["r is in Voigt's notation, with x along a and z along c. Symmetry gives the entries that aren't listed, and all change sign in the inverted crystal.", "Each largest value is over all polarisations of the light and directions of the field. The field's sense, which isn't given, is the one that makes r positive, and its parts' signs follow that.", "A field E changes the refractive index n by −n³rE/2.", "Where a cation has a lone pair, as Pb, Bi and Sn can, r²SCAN can greatly overstate the polar distortion, as it did in PbTiO₃ and Sn₂P₂S₆.", "The tests that give the known error had no compound of Bi.", "The values leave out spin–orbit coupling.", "The remaining notes are on the crystal's structure and ground state.", "With spin–orbit coupling a gap in r²SCAN is usually too narrow, so it needn't be nearer the real one than the gap without."], "values": {"largest_r_pm_per_V": 3.63, "largest_n3r_pm_per_V": 25.0, "largest_n3r_over_the_permittivity_along_the_field_pm_per_V": 1.79, "of_the_largest_r": {"light_polarised": "at θ = 58° from z and φ = −31° from x", "field": "at θ = 59° from z and φ = −28° from x", "electrons_part_pm_per_V": 0.83, "ions_part_pm_per_V": 2.81, "clamped_permittivity_along_the_field": 14.2, "vibrations_that_give_most": [{"frequency_cm-1": 159, "part_pm_per_V": 1.0, "kinetic_energy": "48% on O, 30% on Bi and 13% on F"}, {"frequency_cm-1": 170, "part_pm_per_V": 0.68, "kinetic_energy": "63% on O and 18% on F"}]}, "of_the_largest_n3r_over_the_permittivity": {"light_polarised": "at θ = 56° from z and φ = −31° from x", "field": "at θ = 47° from z and φ = −28° from x", "refractive_index": 1.903, "r_pm_per_V": 3.56, "electrons_part_pm_per_V": 0.66, "ions_part_pm_per_V": 2.9, "clamped_permittivity_along_the_field": 13.7, "vibrations_that_give_most": [{"frequency_cm-1": 159, "part_pm_per_V": 0.88, "kinetic_energy": "48% on O, 30% on Bi and 13% on F"}, {"frequency_cm-1": 170, "part_pm_per_V": 0.87, "kinetic_energy": "63% on O and 18% on F"}]}, "r_pm_per_V": {"r33": 2.2, "r22": 2.06, "r51": 1.8, "r13": 1.77, "r41": -0.11, "r11": -0.04}, "electrons_parts_pm_per_V": {"r33": -1.15, "r22": 0.76, "r51": 0.45, "r13": 0.47, "r41": 0.0, "r11": -0.15}, "ions_parts_pm_per_V": {"r33": 3.35, "r22": 1.31, "r51": 1.34, "r13": 1.3, "r41": -0.11, "r11": 0.12}, "refractive_indices_for_light_polarised": {"across c": 1.893, "along c": 1.924}}, "structure": {"cell": {"a": 6.722, "c": 6.47}, "sites": [["Bi", "3a", 0.0393, 0.4331, 0], ["B", "3a", 0.017, 0.3965, 0.4506], ["B", "3a", 0.0237, 0.9035, 0.0018], ["O", "3a", 0.0375, 0.0946, 0.886], ["O", "3a", 0.149, 0.5914, 0.3149], ["O", "3a", 0.1529, 0.3528, 0.6007], ["O", "3a", 0.3108, 0.1089, 0.6404], ["F", "3a", 0.5763, 0.1445, 0.9025]], "relaxed_in": "r²SCAN", "starting_structure": "a measured one from the Crystallography Open Database"}, "ground_state": {"method": "r²SCAN", "program": "dft", "energy_above_hull_meV_per_atom": 0, "magnetic_order": "none"}, "notes_on_the_results": {"notes": ["The electrons' response keeps r²SCAN's own gap, which is about 5.0 eV on its k-mesh, though a mesh can miss the band edges. The cell is clamped, as above its acoustic resonances, so the part that a piezoelectric strain adds is left out.", "The product n³r is largest for about the same light and field as r.", "The remaining notes are on the crystal's structure and ground state.", "Without spin–orbit coupling, a wide gap in r²SCAN of an oxide of Bi is typically within about 10% of the measured edge of absorption."]}, "run_times": {"this_property": ["r²SCAN DFPT Raman tensors and χ⁽²⁾ with their ground state (24 atoms, 3×3×3 k-mesh, further k-points of its own for the field's response): 83 s on 16 vCPUs (AMD EPYC).", "r²SCAN DFPT Γ-point phonons, permittivity and Born charges with their ground state (24 atoms, 4×4×4 k-mesh, further k-points of its own for the field's response): 48 s on 16 vCPUs (AMD EPYC).", "Together these used 35 vCPU-minutes."]}}